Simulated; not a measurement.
{"formula": "AgRhF4", "space_group": "C2/c", "property": "large polarons", "method": {"name": "r²SCAN, by Fröhlich's model and Feynman's solution of it, from the band masses, the Born charges and the vibrations at Γ", "program": "dft", "known_error": "In our tests on six simple semiconductors and halides, the electrons' coupling lay within 20% of the value that follows from measurements in five (listed by Devreese, arXiv:cond-mat/0004497) and was half of it in CuCl (whose measured phonon we took from memory), and holes, edges of d or f bands and compounds of Pb, Bi or Po weren't tested."}, "notes": ["Masses are in electron masses, at the polar phonons' energy from each band edge, and α is the Fröhlich coupling. The model leaves out short-range forces, which can trap a carrier whatever its α.", "Here k is in the reciprocal vectors of the cell that is given.", "The remaining notes are on the crystal's structure and ground state.", "r²SCAN puts Cu's and Ag's filled d levels too high, so such a compound's gap is typically 1 to 2 eV too narrow, and can close."], "caution": "Some of these results are doubtful; see the notes after them.", "values": {"electron_frohlich_coupling": 5.21, "electron_polaron_binding_meV": 141, "electron_polaron_mass_m_e": 11, "hole_frohlich_coupling": 6.66, "hole_polaron_binding_meV": null, "hole_polaron_mass_m_e": null, "mean_longitudinal_polar_phonon_meV": 25}, "structure": {"cell": {"a": 7.346, "b": 11.156, "c": 5.335, "beta": 127.99}, "sites": [["Ag", "4e", 0, 0.1803, 0.25], ["Rh", "4e", 0, 0.5668, 0.25], ["F", "8f", 0.1803, 0.3126, 0.7269], ["F", "8f", 0.1916, 0.4417, 0.2253]], "relaxed_in": "r²SCAN", "starting_structure": "a calculated one from the Alexandria database"}, "ground_state": {"method": "r²SCAN", "program": "dft", "energy_above_hull_meV_per_atom": 48, "magnetic_order": "none"}, "notes_on_the_results": {"notes": ["ε∞ is 3.61 and ε₀ is 6.71, and 1/ε∞ − 1/ε₀, as a mean over directions, is 0.127. The longitudinal polar modes that screen most lie between 9 and 71 meV. One mean stands for them only roughly.", "Electrons, at a point near k = (0.16, 0.02, 0.39): the conductivity mass is 2.4, and α uses ⟨√m⟩² = 2.5. Summed over the polar modes, α is 5.21, and with a mean phonon of 25 meV the length √(ħ/2mω) is 7.9 Å. The polaron is bound by 141 meV, and its mass is 11.", "Holes, at a point near k = (0.1, 0, −0.26): the conductivity mass is 3.4, and α uses ⟨√m⟩² = 3.8. Summed over the polar modes, α is 6.66, and with a mean phonon of 25 meV the length √(ħ/2mω) is 6.3 Å. The polaron is bound by 189 meV, and its mass is 51. By direction and band, the masses run from about 2.0 to 8.5 or more, so one mass stands for them only roughly. The polaron's binding and mass count as no value, since so strongly coupled a carrier may well trap itself and hop, which a large polaron's model doesn't describe.", "The remaining notes are on the crystal's structure and ground state.", "Another structure of this formula, one built by analogy with a form of LiCoF₄, in space group P2_1/c, lies 43 meV per atom below the crystal."]}, "run_times": {"this_property": ["r²SCAN DFPT Γ-point phonons, permittivity and Born charges with their ground state (12 atoms, 90 k-points, further k-points of its own for the field's response): 32 s on 16 vCPUs (Intel Xeon).", "r²SCAN single point with band energies, 2 runs (12 atoms, 48 k-points): 10 s (bands at 197 k-points) and 14 s (bands at 393 k-points) on 16 vCPUs (Intel Xeon).", "r²SCAN single point with band energies, 2 runs (12 atoms, 48 k-points, bands at 1 k-point): 7 s each on 4 vCPUs (Intel Xeon).", "Together these used 16 vCPU-minutes."]}}